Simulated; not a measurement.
{"formula": "La3GaO", "space_group": "Pm-3m", "property": "electric field gradients and quadrupole couplings", "method": {"name": "r²SCAN+rVV10", "program": "dft", "known_error": "In our tests on 74 crystals, 83 quadrupole couplings of various elements lay typically 10% from the measured ones, and within 25% four times in five, though small ones can be far off."}, "notes": ["The gradients are for atoms at rest. Vzz is the tensor's principal value of largest size. A coupling is the size of eQVzz/h, for the isotope's tabulated quadrupole moment Q (Stone, IAEA, INDC(NDS)-0833, 2021)."], "structure": {"cell": {"a": 4.986}, "sites": [["La", "3c", 0, 0.5, 0.5], ["Ga", "1a", 0, 0, 0], ["O", "1b", 0.5, 0.5, 0.5]], "relaxed_in": "r²SCAN+rVV10", "starting_structure": "a calculated one, made by putting other elements into a structure from the Materials Project or the Crystallography Open Database and relaxing it with the learned potential PET-OMat"}, "values": {"sites": {"La": {"Vzz_1e21_V_per_m2": -13.3, "asymmetry": 0.0, "Vzz_axis": "along ⟨100⟩ (towards a neighbouring O)", "isotope": "139La", "quadrupole_coupling_size_MHz": 66.0, "highest_NQR_line_MHz": 14.1}, "Ga": {"Vzz_1e21_V_per_m2": 0.0}, "O": {"Vzz_1e21_V_per_m2": 0.0}}}, "ground_state": {"method": "r²SCAN+rVV10", "program": "dft", "energy_above_hull_meV_per_atom": 1, "magnetic_order": "none"}, "notes_on_the_results": {"notes": ["Among the atoms of La, Vzz lies along 3 different directions."]}, "run_times": {"this_property": ["r²SCAN+rVV10 single point with electric field gradients, 2 runs (5 atoms): 9 s (1,458 k-points) and 14 s (3,456 k-points) on 4 vCPUs (AMD EPYC)."]}}